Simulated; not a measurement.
{"step": "AlH(N(CH3)3)* → AlH* + N(CH3)3*", "face": "Rh(111)", "about": "Part of a network of reactions for the thermal atomic layer deposition of Rh on itself. The slab was cut from the crystal at rev-vdW-DF2's lattice (a = 3.811 Å), and is 6.6 Å thick, with its lowest 50% of atoms held. In rev-vdW-DF2's tests of this slab with Cl, CO and an adatom, a finer k-mesh than the energies' moved an energy of adsorption by up to 0.01 eV (0.6%), a wider cell (where the site was the same) by 0.04 eV (2.1%), and more held layers by 0.06 eV (3.0%), where the percentages are of those energies' mean size. The clean slab has no moment in rev-vdW-DF2, but r²SCAN+rVV10 has a magnetic state that is 3 meV an atom lower, which isn't used.", "method": "Plane-wave PAW DFT in our DFT code. rev-vdW-DF2 made the structures and vibrations, from starts that learned potentials proposed, and r²SCAN+rVV10, optB88-vdW and RPBE are single points on those structures. optB88-vdW is close kin to rev-vdW-DF2, so their agreement shows little, and RPBE has no dispersion, so it binds large fragments too weakly. A star marks what is adsorbed. Each fragment is alone in its cell on a clean face, where a film that grows is crowded and rough. Energies are electronic, with no zero-point energy unless they say so. The slab is Rh64, with its lowest 32 atoms held, in a cell of 1.01 nm² by 25 Å, with a dipole correction. Its k-mesh is 2×2 shifted for structures and 3×3 shifted for energies, which are extrapolated from a Gaussian smearing of 0.2 eV. Each energy had a search for lower electronic states. rev-vdW-DF2's also tested for a magnet, and the other methods have spin only where it found one. Wavenumbers are with the slab held still, so by the reduced mass the stretch of a bond to one of its atoms is too low, by up to about half where that atom is much the lighter. Reactants and products are each at their lowest found, and apart, from runs that aren't among those timed here. Atoms count as bonded within 1.22 times the sum of their covalent radii plus 0.1 Å, and hollows of different stacking aren't told apart.", "search": "The learned potential PET-MAD began 18 scans and 40 guesses with the bonds half made, and refined the lowest, which it also tried at 24 other places. Another learned potential climbed from 32 copies of the lowest tops. DFT tried 4 of the lowest paths, and a lower one may exist. Moves between sites and conformers are taken to be faster than the step. One calculator jumped between all these structures, which is the likely cause of any warning on its trajectory's energy.", "known_errors": ["Against 15 barriers of small molecules on Ru, Rh, Ir and NiAl, derived from measurements (three are those of functionals that match molecular beams, one of them RPBE), the mean absolute error was 0.41 eV (46% of the mean size) in rev-vdW-DF2, 0.50 (55%) in r²SCAN+rVV10, 0.35 (39%) in optB88-vdW and 0.16 (18%) in RPBE. On average rev-vdW-DF2 put the 7 from the gas 0.56 eV (77%) too low, the 5 splittings on the surface 0.29 eV (31%) too low and the 3 recombinations 0.28 eV (22%) too high. In rev-vdW-DF2, 29 differences between them of over 0.2 eV (0.87 on average) were 58% off, and 86% had the right sign. So rev-vdW-DF2 missed our pass mark (0.2 eV and 25%, with differences under 50% off and 85% right in sign). RPBE met it. Trends between faces are barely tested. No measured case had a halogen, a precursor or a large ligand, or was on Mo or a silicide.", "In all 26 whole reactions that were checked against tabulated enthalpies (of metal halides, carbonyls and RuO₄), all four methods put the way from the gaseous precursor to the film too far uphill, by a mean 1.6 to 1.9 eV a molecule (47% to 57% of the mean size). Their spread doesn't show this error, and how it's shared among the steps is unknown.", "A random 162 steps were searched again on PET-MAD alone, about three times as hard and from another seed. In rev-vdW-DF2 its top was over 0.1 eV lower (about 14% of a typical barrier) in 24, and that much higher in 11. Only 10 of the lower ones were converged saddles that lead to the products, and those were at most 0.5 eV lower.", "As a test of the program alone, VASP made r²SCAN+rVV10 single points on the same structures for 1099 steps of smaller fragments without spin. Its barriers differed from our DFT code's by a mean 0.004 eV (0.6% of their mean size), and by at most 0.03."], "outcome": "The top is a saddle that was converged on DFT's forces, with a negative curvature along its mode. DFT relaxations from its two sides gave the structures before and after it. Those could stop at 0.05 eV/Å, so either may be a shelf and no true minimum.", "top_above_the_reactants_eV": {"rev-vdW-DF2": 1.2, "r²SCAN+rVV10": 1.4, "optB88-vdW": 1.1, "RPBE": 1.09, "range": "0.31 eV, 26% of their mean size (0.30 eV without RPBE)"}, "reaction_energy_eV": {"rev-vdW-DF2": 0.39, "r²SCAN+rVV10": 0.44, "optB88-vdW": 0.32, "RPBE": 0.82, "range": "0.50 eV, 102% of their mean size (0.12 eV without RPBE)", "signs": "agree"}, "rates": {"about": "By transition-state theory, at kT/h over the highest in free energy of the top and the two sides, with no tunnelling, diffusion or count of equivalent paths. Where two fragments meet, a constant is per site, and is to be multiplied by both coverages. The adsorbate's atoms vibrate harmonically on a rigid slab, with imaginary modes and those under 50 cm⁻¹ raised to that, which understates the entropy of what is loosely bound.", "°C": [200, 300, 400], "forward": {"rev-vdW-DF2_zero_point_change_to_the_top_eV": -0.07, "rev-vdW-DF2_prefactor_over_the_top_at_300_°C_per_s": "2.0e+13", "log10_rate_constant_per_s": {"rev-vdW-DF2": [1.2, 3.4, 4.9], "r²SCAN+rVV10": [-0.9, 1.6, 3.4], "optB88-vdW": [2.3, 4.3, 5.7], "RPBE": [2.4, 4.3, 5.7], "range": [3.3, 2.7, 2.3], "range_without_RPBE": [3.2, 2.7, 2.3]}}, "backward": {"rev-vdW-DF2_zero_point_change_to_the_top_eV": -0.02, "rev-vdW-DF2_prefactor_over_the_top_at_300_°C_per_s": "3.8e+13", "log10_rate_constant_per_s": {"rev-vdW-DF2": [5.2, 6.7, 7.7], "r²SCAN+rVV10": [3.6, 5.4, 6.6], "optB88-vdW": [5.5, 6.9, 8.0], "RPBE": [10.9, 11.4, 11.8], "range": [7.3, 6.0, 5.2], "range_without_RPBE": [1.9, 1.5, 1.4]}}}, "in_rev-vdW-DF2": {"apart": {"AlH(N(CH3)3)*": "Al to 3 Rh; H to 1 Rh", "AlH*": "Al to 3 Rh", "N(CH3)3*": "N to 1 Rh"}, "along_the_path": {"before": {"eV_against_the_top_on_the_structures_mesh": -0.62, "parting_Al1–N6_Å": 2.08, "bonded": "Al to 3 Rh"}, "top": {"eV_against_the_top_on_the_structures_mesh": 0.0, "parting_Al1–N6_Å": 3.26, "bonded": "Al to 3 Rh"}, "after": {"eV_against_the_top_on_the_structures_mesh": -0.5, "parting_Al1–N6_Å": 3.81, "bonded": "Al to 3 Rh; N to 1 Rh"}}, "at_the_top": {"bonds_to_the_slab_Å": {"Al1–Rh(s)": [2.44, 2.44, 2.56]}, "own_bonds_Å": {"C2–N6": 1.46, "N6–C7": 1.46, "N6–C11": 1.46, "Al1–H15": 1.59}, "bader_charge_e": 1.23, "bader_charges_e": {"Al1": 1.89, "C2": 0.32, "N6": -0.96, "C7": 0.32, "C11": 0.32}, "work_function_eV": {"clean": 5.43, "with_it": 4.75}, "d_band_centre_of_the_bonded_atoms_when_clean_eV": -1.77, "largest_move_of_a_slab_atom_Å": 0.07, "wavenumbers_cm-1": "71i 5 43 63 79 105 133 166 257 275 292 325 384 412 414 423 511 815 1014 1016 1031 1073 1082 1159 1244 1249 1376 1388 1404 1417 1420 1428 1445 1447 1454 1853 2828 2840 2848 2907 2961 2969 2979 3014 3033", "structure_Å": "Al1 0.00 0.00 1.91; C2 3.63 2.26 3.23; H3 3.50 3.08 2.50; H4 4.33 1.53 2.81; H5 4.07 2.68 4.16; N6 2.34 1.63 3.50; C7 1.38 2.62 3.98; H8 1.74 3.12 4.91; H9 0.42 2.14 4.19; H10 1.23 3.39 3.21; C11 2.52 0.54 4.46; H12 3.18 -0.23 4.03; H13 2.98 0.90 5.40; H14 1.55 0.08 4.70; H15 -0.28 -0.13 3.47; Rh(s) -1.52 -0.88 0.04; Rh(s) -0.15 1.53 0.03; Rh(s) 1.26 -0.90 0.03"}}, "run_times": ["a search for a fragment's poses with the learned potential PET-MAD (79 atoms): 497 s on 16 vCPUs (AMD EPYC).", "a search for a step's saddles with the learned potential PET-MAD (79 atoms): 1,829 s on 16 vCPUs (AMD EPYC).", "rev-vdW-DF2 search for a saddle and its ends in our DFT code, with the learned potential PET-MAD choosing the steps, 2 runs (79 atoms): 420 to 2,260 s each on 16 vCPUs (AMD EPYC, Intel Xeon).", "rev-vdW-DF2 relaxation of a slab in our DFT code (64 atoms): 27 s on 16 vCPUs (AMD EPYC).", "rev-vdW-DF2 single point on a slab in our DFT code, with a search for lower electronic states, 3 runs (64 to 79 atoms): 18 to 312 s each on 16 vCPUs (AMD EPYC).", "r²SCAN+rVV10 single point on a slab in our DFT code, with a search for lower electronic states, 2 runs (64 to 79 atoms): 101 to 566 s each on 16 vCPUs (AMD EPYC, Intel Xeon).", "optB88-vdW single point on a slab in our DFT code, with a search for lower electronic states, 2 runs (64 to 79 atoms): 40 to 56 s each on 16 vCPUs (AMD EPYC).", "RPBE single point on a slab in our DFT code, with a search for lower electronic states, 2 runs (64 to 79 atoms): 29 to 45 s each on 16 vCPUs (AMD EPYC).", "searches for saddles and their ends with a learned potential, and not DFT (79 atoms): 12 s on one shared H100.", "rev-vdW-DF2 force constants of an adsorbate by finite differences in our DFT code, 3 runs (79 atoms): 450 to 1,106 s each on 16 vCPUs (AMD EPYC, Intel Xeon)."]}